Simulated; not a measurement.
{"formula": "TiMo4", "space_group": "R-3m", "property": "electron–phonon coupling and superconductivity", "method": {"name": "Harmonic phonons and their coupling to the electrons by linear response in r²SCAN, without spin–orbit coupling, and then the isotropic Eliashberg equations, with an assumed μ* of 0.13, the conventional value (arXiv:cond-mat/9604124), which we take at the phonons' root mean square energy", "program": "dft", "known_error": "In our tests on 39 superconductors it gave 0.3 to 5.5 times the measured transition temperature, and typically 1.3 times, on 20 its λ was typically 1.5 times the value inferred from experiment, and a few metals that hardly superconduct, or don't, got transitions of up to 12 K."}, "notes": ["The mesh of phonons stands for a supercell 11 Å wide. The electrons' smearing of 0.4 eV, with which the phonons were calculated, can hide a weak charge-density wave. For the sums over the Fermi surface, the phonons and their coupling were interpolated onto a much denser mesh.", "With an eighth of the points on the mesh for the Fermi surface, λ comes out within 1%. The full mesh's density of states is within 3% of the converged one. The phonons' own mesh wasn't refined. At q = (0, 0, 1.5) and q = (0.5, 0, 0.5) in the reciprocal axes of the cell that is given, where a distortion would double the primitive cell, the phonons are merely interpolated, so an instability there could be missed.", "A transition temperature of zero means that none was found down to 0.1 K."], "structure": {"cell": {"a": 4.44, "c": 13.709}, "sites": [["Ti", "3a", 0, 0, 0], ["Mo", "6c", 0, 0, 0.2041], ["Mo", "6c", 0, 0, 0.4018]], "relaxed_in": "r²SCAN", "starting_structure": "a calculated one from the Open Quantum Materials Database"}, "values": {"electron_phonon_coupling_lambda": 0.23, "lambda_by_the_element_that_moves": {"Ti": 0.04, "Mo": 0.19}, "three_lowest_branches_share_of_lambda_percent": 25, "most_strongly_coupled_share_of_the_zone_that_gives_half_of_lambda_percent": 44, "superconducting_temperature_K": 0.0, "superconducting_temperature_at_other_mu_star_K": {"0.10": 0, "0.16": 0}, "superconducting_temperature_anisotropic_K": 0.0, "sommerfeld_coefficient_with_phonon_enhancement_mJ_per_K2_per_mol_of_formula_units": 6.5, "states_of_both_spins_at_fermi_level_per_eV_per_atom": 0.45, "plasma_energy_eV": 5.7, "root_mean_square_fermi_speed_1e6_m_per_s": 0.66, "coupling_weighted_logarithmic_mean_phonon_energy_meV": 23, "coupling_weighted_root_mean_square_phonon_energy_meV": 26, "lambda_times_mean_square_phonon_energy_meV2": 150, "phonon_energy_below_which_half_of_lambda_lies_meV": 25, "highest_phonon_energy_meV": 36}, "ground_state": {"method": "r²SCAN", "program": "dft", "energy_above_hull_meV_per_atom": 0, "magnetic_order": "none"}, "run_times": {"this_property": ["r²SCAN single point, 2 runs (5 atoms): 3 s (100 k-points) and 7 s (11×11×11 k-mesh) on 4 vCPUs (Intel Xeon).", "r²SCAN relaxation (5 atoms, 675 k-points, 3 steps): 3 s on one H100 GPU.", "r²SCAN DFPT electron–phonon coupling with its ground state, Boltzmann resistivity and Eliashberg equations (5 atoms, 432 k-points, 16-point q-mesh, 8,192-point fine k- and q-mesh): 11 min on 16 vCPUs (AMD EPYC).", "Together these used 2.9 vCPU-hours and 3 s of an H100."]}}